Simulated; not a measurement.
{"formula": "SrMg3Ag2", "space_group": "P6/mmm", "property": "electric field gradients and quadrupole couplings", "method": {"name": "r²SCAN", "program": "dft", "known_error": "In our tests on 74 crystals, 83 quadrupole couplings of various elements lay typically 10% from the measured ones, and within 25% four times in five, though small ones can be far off."}, "notes": ["The gradients are for atoms at rest. Vzz is the tensor's principal value of largest size. A coupling is the size of eQVzz/h, for the isotope's tabulated quadrupole moment Q (Stone, IAEA, INDC(NDS)-0833, 2021). A site's number counts its element's sites in the structure's order."], "caution": "Some of these results are doubtful; see the notes after them.", "values": {"sites": {"Sr1": {"Vzz_1e21_V_per_m2": 4.43, "asymmetry": 0.0, "isotope": "87Sr", "quadrupole_coupling_size_MHz": 32.7, "highest_NQR_line_MHz": 5.45}, "Sr2": {"Vzz_1e21_V_per_m2": null}, "Mg1": {"Vzz_1e21_V_per_m2": -0.98, "asymmetry": 0.43, "Vzz_axis": "at right angles to c", "isotope": "25Mg", "quadrupole_coupling_size_MHz": 4.73, "highest_NQR_line_MHz": 1.37}, "Mg2": {"Vzz_1e21_V_per_m2": 1.21, "asymmetry": 0.04, "Vzz_axis": "at right angles to c", "isotope": "25Mg", "quadrupole_coupling_size_MHz": 5.82, "highest_NQR_line_MHz": 1.75}, "Ag": {"Vzz_1e21_V_per_m2": 5.49, "asymmetry": 0.15}}}, "structure": {"cell": {"a": 10.433, "c": 4.612}, "sites": [["Sr", "1a", 0, 0, 0], ["Sr", "2d", "1/3", "2/3", 0.5], ["Mg", "3f", 0.5, 0, 0], ["Mg", "6k", 0.2999, 0, 0.5], ["Ag", "6l", 0.185, 0.37, 0]], "relaxed_in": "r²SCAN", "starting_structure": "a calculated one from the Alexandria database"}, "ground_state": {"method": "r²SCAN", "program": "dft", "energy_above_hull_meV_per_atom": 0, "magnetic_order": "none"}, "notes_on_the_results": {"notes": ["In 10²¹ V/m², Vzz comes out as +0.3 (asymmetry 0.00) at Sr2. That isn't given as a value, since it changes much with the k-points.", "At Sr1 and Ag, a coarser mesh of k-points may change the gradient by up to a quarter, or by 0.04 × 10²¹ V/m² where it is small."]}, "run_times": {"this_property": ["r²SCAN single point with electric field gradients, 2 runs (18 atoms): 11 s (275 k-points) and 18 s (504 k-points) on 16 vCPUs (AMD EPYC)."]}}